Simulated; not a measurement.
{"formula": "BiOBr", "space_group": "P4/nmm", "property": "relaxed structure and ground state", "method": {"name": "BEEF-vdW", "program": "VASP 6.6.1", "in_general": "The crystal is relaxed with density functional theory in VASP, a plane-wave PAW code, using BEEF-vdW, a nonlocal van der Waals functional that was trained on molecules, solids and surfaces, with spin. DFT starts from a learned potential's guess (PET-MAD or PET-OMat) where that lies near the starting structure, and from the starting structure too where the guess goes far. A few collinear magnetic orders are tried wherever a moment survives, and the relaxation keeps the starting symmetry unless such an order lowers it. All this is at 0 K, for perfectly ordered crystals, without zero-point energy, spin–orbit coupling or a Hubbard U. VASP gives the energies, forces and stresses, and our own optimiser moves the atoms and the cell, with the stress corrected for the finite cutoff.", "caveats": ["Spin–orbit coupling, which is left out, may narrow this gap. In our tests on 266 insulators with bismuth, pooled over methods from PBE and r²SCAN to hybrids and G₀W₀, it took 0.45 eV off the gap in the median, and up to 1.7."]}, "values": {"volume_Å3_per_atom": 23.68, "density_g_per_cm3": 7.13, "formation_energy_eV_per_atom": -1.154, "band_gap_eV": 2.36, "least_direct_gap_eV": 2.51, "magnetic_order": "none"}, "structure": {"origin_choice": 2, "cell": {"a": 3.981, "c": 8.967}, "sites": [["Bi", "2c", 0.25, 0.25, 0.1414], ["O", "2a", 0.75, 0.25, 0], ["Br", "2c", 0.25, 0.25, 0.6768]], "relaxed_in": "BEEF-vdW", "starting_structure": "a measured one from the Crystallography Open Database", "before_relaxation": {"space_group": "P4/nmm", "origin_choice": 2, "cell": {"a": 3.916, "c": 8.077}, "sites": [["Bi", "2c", 0.25, 0.25, 0.154], ["O", "2a", 0.75, 0.25, 0], ["Br", "2c", 0.25, 0.25, 0.653]]}}, "measured": ["Measured at an unlisted temperature: a = 3.916 Å and c = 8.077 Å (Wyckoff, Crystal Structures, volume 1, 1963; COD 9009161). The relaxed volume is 14.7% larger. In the measured cell, the relaxed fractional coordinates put every atom within 0.20 Å of its measured place."], "notes_on_the_results": {"notes": ["Relaxed BiOBr: space group P4/nmm, 6 atoms in the primitive cell, 23.68 Å³ per atom, 7.13 g/cm³", "Neighbours: Bi has 4 O at 2.36 Å and 4 Br at 3.25 Å. O has 4 Bi at 2.36 Å. Br has 4 Bi at 3.25 Å. The shortest Bi–Bi distance is 3.79 Å.", "The strongest bonds, judged by their lengths, form layers, and the shortest contact between those is Br–Br at 4.24 Å.", "Formation energy: −1.154 eV per atom, from rhombohedral Bi (space group R-3m), O₂ molecules and solid Br₂ (space group Cmce).", "Magnetism: no moments survive from a start with parallel spins.", "Band gap (BEEF-vdW): 2.36 eV, indirect, from a point near k = (0.38, 0, 0.48) to a point near k = (0, 0, 0.33). The least direct gap is 2.51 eV, at Z. Spin–orbit coupling, which is left out, may narrow this gap. In our tests on 266 insulators with bismuth, pooled over methods from PBE and r²SCAN to hybrids and G₀W₀, it took 0.45 eV off the gap in the median, and up to 1.7. Here k is in the reciprocal axes of the conventional cell."]}, "run_times": {"this_calculation": ["VASP, BEEF-vdW single point (6 atoms, 75 k-points, spin-polarised, light settings): 38 s on 16 vCPUs (AMD EPYC).", "The learned potential PET-OMat, finite-difference Hessian to precondition DFT's relaxation, 3 runs (6 atoms): 8 to 16 s each on 4 vCPUs (AMD EPYC), summing to 38 s.", "VASP, BEEF-vdW relaxation, 3 runs (6 atoms): from 78 s (32 k-points, 3 steps) to 1.9 min (75 k-points, 5 steps) on 16 vCPUs, summing to 4.8 min.", "VASP, BEEF-vdW single point with band energies (6 atoms, 64 k-points, bands at 110 k-points): 99 s on 16 vCPUs (AMD EPYC).", "Together these used 1.9 vCPU-hours."]}}